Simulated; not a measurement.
{"material": "amorphous SiO₂/largely crystalline HfO₂ with an oxide layer of 50% Mo and 50% Ti", "family": "dipole layers between amorphous silica and largely crystalline hafnia", "design": {"dopant": "Mo", "codopant": "Ti", "share": 50}, "added_cations_1e14_per_cm2": {"Mo": 3.63, "Ti": 3.63}, "method": "Learned potentials made this structure. NEP89 quenched the two films, and PET-MAD relaxed them, and then, with every mass set to 25 u, melted the middle of the stack at 5000 K, held it at 3200 K for 4.5 ps, cooled it to 1400 K in 9 ps and then to 100 K, and relaxed it. r²SCAN at 500 eV (PAW, Γ point, dipole correction) then relaxed it for up to 12 steps, towards 0.12 eV/Å. Atoms tagged 0 stayed where the potentials put them, and those tagged 2 moved as one body. The undoped stacks' and crystalline oxides' values were calculated beforehand in the DFT code, with the same PAW files. A threshold shift is the vacuum step of a blank, which is the same stack with a layer of HfO₂, less this stack's.", "check_against_measurements": "This method missed its check: for six elements, differences between mean shifts were 0.32 V off, where 0.25 was allowed and predicting no change gives 0.44. That supports a large change's direction, and not its size. The other quantities are unchecked. No measured shift was compared for Mo. Measured with Ti alone, in other stacks: about +0.25 V for 1 nm of its oxide (Maeng et al., Applied Physics Letters 96, 082905, 2010).", "limits": "There is no silicon channel, gate metal or fixed charge, and the layer was put at the interface by hand. The potentials have no explicit long-range electrostatics. PET-MAD's energies favour large dipoles more than r²SCAN's do, so it probably exaggerates differences between layers. The slab's free faces can set its gap. The melt's height is fixed by an assumed volume for each oxide, which the added thickness mostly repeats.", "note": "This is one small glass. Its step scatters from glass to glass by 0.6 to 1.2 V, depending on the layer, so only the mean of many is a prediction. A state's shares are as the DFT code divides it among the atoms, and another division would give other shares.", "zero_of_the_shifts": "The blank only adds HfO₂ to HfO₂, which should shift nothing, yet its vacuum step lies 0.26 ± 0.05 V from that of the stack with no layer, for an unknown cause. So the zero of these shifts is unsure by about that much, and those from the blank were mostly more negative than the measured ones.", "threshold_shift_of_all_cells_V": {"mean": -0.268, "standard_error": 0.067, "cells": 127, "mean_from_the_stack_with_no_layer": -0.002}, "r2SCAN": {"vacuum_step_hafnia_less_silica_eV": -2.842, "slab_gap_eV": 1.993, "highest_filled_state_shares": {"O": 0.96, "Si": 0.03, "Hf": 0.0, "Mo": 0.0, "Ti": 0.0}, "lowest_empty_state_shares": {"O": 0.39, "Si": 0.0, "Hf": 0.04, "Mo": 0.56, "Ti": 0.01}, "threshold_shift_V": 1.298, "largest_force_left_eV_per_angstrom": 0.143, "dopants": {"Mo": {"effective_coordination_number": 4.73, "oxygen_bond_angstrom": 1.847, "share_of_its_oxygens_on_Si": 0.19, "share_of_its_oxygens_on_Hf": 0.81}, "Ti": {"effective_coordination_number": 4.52, "oxygen_bond_angstrom": 1.904, "share_of_its_oxygens_on_Si": 0.37, "share_of_its_oxygens_on_Hf": 0.68}}, "Si_O_Si_bridges": 41, "oxygens_on_one_Si": 14, "O_O_bonds": 0}, "structure_from_the_learned_potentials": {"cell_angstrom": [10.5, 10.5, 30.0], "elements": "O Si Si Si O O O Si O O O O O O O Si O O Si Si O O Si O O Si O O Si O Si O Si O Si O O O Si O O O O O Si Si O O O Si O O O O Si O O Si O O O O O Si O Si O Si Si Si O O O O O Hf O Hf O O Hf Hf Hf Hf Hf O O O Hf O O O O Hf O Hf O O O O O O O O O O O O O Hf O Hf Hf O Hf Hf O O O O Hf Hf O O O Hf O O Hf O Hf Hf Hf O O O Hf O O O O Hf O O O O Mo O O O O O Mo O Mo Mo O Ti O O O O O O Ti O O Ti O Ti O O", "tags": "1110101001101010110001001000111010000111111011110110101010000101001110101111211111112121212222212212122212221221222111112111222111222211221221211111111111111111111111111111", "positions_angstrom": [[6.906, 9.746, 16.73], [6.896, 8.353, 10.483], [1.342, 8.237, 11.994], [6.634, 8.382, 7.569], [6.976, 8.186, 14.626], [3.826, 2.789, 8.884], [9.172, 0.122, 10.976], [9.465, 2.589, 8.337], [0.504, 2.255, 7.873], [4.706, 0.031, 11.663], [0.245, 8.246, 10.773], [0.215, 10.23, 7.831], [5.367, 7.984, 10.947], [9.564, 5.928, 6.15], [9.503, 6.592, 14.575], [0.152, 10.073, 6.195], [10.107, 5.722, 10.734], [5.969, 2.584, 10.43], [8.408, 1.641, 5.9], [4.251, 2.934, 7.344], [5.741, 6.997, 7.571], [0.252, 1.441, 12.46], [5.97, 5.375, 7.492], [7.142, 5.053, 6.428], [2.071, 4.512, 15.163], [5.689, 0.572, 6.162], [8.088, 7.968, 7.026], [10.138, 7.206, 8.46], [10.285, 1.287, 10.881], [1.768, 4.4, 11.313], [3.385, 5.243, 14.571], [8.391, 1.663, 7.535], [5.186, 3.754, 9.67], [6.766, 9.087, 9.011], [2.854, 0.858, 6.208], [1.548, 0.157, 5.536], [4.211, 0.313, 5.492], [1.121, 0.846, 10.058], [9.759, 7.148, 10.042], [3.67, 2.602, 11.961], [0.958, 9.402, 13.08], [7.22, 5.403, 14.123], [1.209, 6.722, 12.596], [4.683, 4.481, 7.045], [8.12, 10.461, 12.213], [0.088, 0.195, 13.529], [2.877, 8.526, 11.57], [9.539, 2.432, 9.973], [3.076, 2.492, 6.283], [5.554, 9.088, 14.796], [4.319, 4.76, 10.579], [6.43, 4.784, 8.928], [8.142, 7.319, 10.229], [9.149, 4.119, 7.94], [4.421, 8.957, 11.902], [2.651, 0.53, 7.818], [5.361, 5.16, 20.329], [9.586, 7.378, 6.927], [9.504, 0.503, 5.502], [8.792, 3.213, 5.501], [6.974, 1.133, 5.312], [3.6, 5.087, 13.008], [6.045, 9.573, 6.656], [3.316, 4.142, 11.716], [5.433, 1.809, 7.199], [8.686, 4.574, 6.447], [6.715, 6.098, 16.501], [6.247, 4.123, 14.411], [0.599, 5.323, 11.949], [1.196, 0.878, 8.452], [7.121, 1.161, 12.38], [10.424, 8.464, 6.029], [8.032, 5.167, 20.72], [3.837, 8.423, 18.548], [0.808, 10.464, 20.617], [6.156, 1.405, 16.36], [10.143, 1.357, 22.873], [3.367, 8.964, 20.488], [4.956, 0.35, 17.751], [5.454, 9.582, 19.994], [3.393, 4.544, 20.69], [10.155, 8.552, 20.482], [10.148, 4.695, 20.518], [6.725, 3.563, 20.356], [6.643, 5.136, 24.262], [1.548, 8.015, 20.977], [4.895, 9.088, 24.626], [4.767, 2.822, 21.055], [4.895, 7.72, 23.156], [6.973, 4.081, 18.363], [3.139, 3.886, 22.676], [6.643, 6.604, 22.867], [10.147, 3.885, 22.679], [10.143, 5.134, 24.265], [3.141, 1.356, 22.871], [6.649, 6.727, 20.503], [4.89, 3.839, 24.626], [1.396, 9.085, 24.628], [9.209, 5.514, 16.809], [10.142, 6.604, 22.872], [2.309, 9.255, 16.334], [1.395, 3.838, 24.638], [1.392, 1.027, 24.688], [8.393, 1.031, 24.687], [9.015, 10.291, 13.592], [8.39, 6.283, 24.685], [6.65, 3.883, 22.679], [4.894, 1.029, 24.68], [4.189, 5.701, 17.606], [4.894, 2.47, 23.155], [6.651, 9.133, 22.673], [0.123, 4.852, 15.087], [1.393, 7.719, 23.153], [1.392, 6.281, 24.686], [8.394, 7.722, 23.154], [8.789, 10.076, 17.46], [6.423, 7.489, 18.656], [8.916, 10.383, 20.883], [10.188, 8.914, 18.506], [9.69, 3.722, 18.816], [10.143, 10.382, 24.259], [4.093, 1.773, 19.102], [3.011, 3.415, 19.234], [3.279, 0.371, 20.199], [3.145, 6.605, 22.871], [6.646, 10.385, 24.258], [10.145, 9.134, 22.672], [2.311, 1.269, 17.654], [3.146, 7.354, 16.867], [8.291, 7.842, 21.083], [1.392, 2.472, 23.162], [8.395, 2.474, 23.16], [3.142, 10.381, 24.258], [8.398, 3.839, 24.637], [1.529, 5.217, 20.786], [8.457, 2.381, 21.028], [3.142, 5.134, 24.263], [6.647, 1.356, 22.868], [9.95, 1.061, 18.624], [4.895, 6.282, 24.688], [8.397, 9.088, 24.629], [6.95, 0.153, 20.751], [3.142, 9.133, 22.671], [1.197, 6.759, 17.084], [3.347, 1.108, 15.108], [5.776, 0.195, 14.808], [2.118, 0.498, 16.092], [4.836, 4.654, 15.195], [4.834, 7.567, 21.131], [10.414, 4.52, 13.177], [4.692, 8.664, 13.51], [0.491, 0.6, 15.09], [5.748, 9.113, 18.085], [8.046, 1.523, 17.069], [7.877, 6.775, 15.324], [10.189, 1.272, 20.344], [6.856, 3.376, 15.761], [5.388, 1.763, 11.968], [4.893, 2.793, 17.323], [6.291, 1.648, 19.646], [5.855, 3.138, 13.279], [0.769, 2.634, 20.878], [8.853, 8.118, 16.605], [9.868, 3.248, 15.945], [8.72, 3.53, 17.302], [4.928, 8.504, 16.265], [7.352, 9.112, 11.837], [5.497, 4.571, 17.155], [10.036, 6.567, 19.514], [10.053, 7.022, 17.704], [3.308, 6.774, 15.019], [7.538, 9.789, 18.964]]}, "structure_after_r2SCAN": {"cell_angstrom": [10.5, 10.5, 30.0], "elements": "O Si Si Si O O O Si O O O O O O O Si O O Si Si O O Si O O Si O O Si O Si O Si O Si O O O Si O O O O O Si Si O O O Si O O O O Si O O Si O O O O O Si O Si O Si Si Si O O O O O Hf O Hf O O Hf Hf Hf Hf Hf O O O Hf O O O O Hf O Hf O O O O O O O O O O O O O Hf O Hf Hf O Hf Hf O O O O Hf Hf O O O Hf O O Hf O Hf Hf Hf O O O Hf O O O O Hf O O O O Mo O O O O O Mo O Mo Mo O Ti O O O O O O Ti O O Ti O Ti O O", "tags": "1110101001101010110001001000111010000111111011110110101010000101001110101111211111112121212222212212122212221221222111112111222111222211221221211111111111111111111111111111", "positions_angstrom": [[6.689, 9.801, 16.43], [6.878, 8.355, 10.466], [1.3, 8.299, 11.925], [6.634, 8.382, 7.569], [6.833, 8.3, 14.382], [3.826, 2.789, 8.884], [9.158, 0.154, 10.95], [9.465, 2.589, 8.337], [0.504, 2.255, 7.873], [4.69, 0.043, 11.53], [0.158, 8.292, 10.766], [0.215, 10.23, 7.831], [5.336, 7.979, 10.887], [9.564, 5.928, 6.15], [9.373, 6.734, 14.388], [0.152, 10.073, 6.195], [10.116, 5.743, 10.714], [5.919, 2.654, 10.556], [8.408, 1.641, 5.9], [4.251, 2.934, 7.344], [5.741, 6.997, 7.571], [0.226, 1.518, 12.405], [5.97, 5.375, 7.492], [7.142, 5.053, 6.428], [2.003, 4.65, 15.075], [5.689, 0.572, 6.162], [8.088, 7.968, 7.026], [10.138, 7.206, 8.46], [10.269, 1.321, 10.842], [1.735, 4.375, 11.358], [3.287, 5.407, 14.465], [8.391, 1.663, 7.535], [5.172, 3.762, 9.665], [6.766, 9.087, 9.011], [2.854, 0.858, 6.208], [1.548, 0.157, 5.536], [4.211, 0.313, 5.492], [1.112, 0.85, 10.058], [9.725, 7.159, 10.026], [3.738, 2.692, 12.1], [0.952, 9.469, 13.032], [7.082, 5.505, 13.88], [1.233, 6.78, 12.536], [4.683, 4.481, 7.045], [8.092, 10.512, 12.169], [0.064, 0.265, 13.442], [2.799, 8.608, 11.394], [9.521, 2.468, 9.968], [3.076, 2.492, 6.283], [5.408, 9.158, 14.611], [4.26, 4.772, 10.526], [6.43, 4.784, 8.928], [8.113, 7.307, 10.255], [9.149, 4.119, 7.94], [4.346, 8.961, 11.762], [2.651, 0.53, 7.818], [5.088, 5.486, 20.174], [9.586, 7.378, 6.927], [9.504, 0.503, 5.502], [8.792, 3.213, 5.501], [6.974, 1.133, 5.312], [3.617, 5.207, 12.924], [6.045, 9.573, 6.656], [3.302, 4.188, 11.705], [5.433, 1.809, 7.199], [8.686, 4.574, 6.447], [6.522, 6.355, 16.294], [6.167, 4.306, 14.429], [0.59, 5.37, 11.941], [1.196, 0.878, 8.452], [7.126, 1.247, 12.364], [10.424, 8.464, 6.029], [7.77, 5.532, 20.55], [3.56, 8.689, 18.319], [0.506, 10.865, 20.231], [5.789, 1.759, 15.822], [9.866, 1.721, 22.649], [3.108, 9.271, 20.231], [4.792, 0.606, 17.465], [5.2, 9.856, 19.727], [3.125, 4.827, 20.412], [9.878, 8.938, 20.21], [9.861, 5.037, 20.304], [6.462, 3.877, 20.217], [6.366, 5.5, 24.038], [1.251, 8.403, 20.753], [4.617, 9.452, 24.402], [4.49, 3.136, 20.846], [4.617, 8.084, 22.932], [6.715, 4.387, 18.299], [2.861, 4.249, 22.452], [6.365, 6.967, 22.643], [9.869, 4.249, 22.455], [9.865, 5.498, 24.04], [2.863, 1.72, 22.646], [6.377, 7.05, 20.293], [4.613, 4.202, 24.402], [1.118, 9.448, 24.404], [8.974, 5.785, 16.628], [9.864, 6.968, 22.647], [2.204, 9.495, 16.13], [1.118, 4.202, 24.414], [1.115, 1.391, 24.464], [8.115, 1.395, 24.463], [8.998, 10.336, 13.544], [8.112, 6.646, 24.461], [6.372, 4.247, 22.454], [4.616, 1.393, 24.456], [3.966, 5.974, 17.48], [4.616, 2.834, 22.931], [6.373, 9.497, 22.448], [0.064, 5.13, 15.084], [1.115, 8.083, 22.929], [1.114, 6.645, 24.461], [8.116, 8.085, 22.93], [8.516, 10.328, 17.156], [6.187, 7.765, 18.439], [8.666, 10.783, 20.617], [9.945, 9.237, 18.235], [9.419, 4.026, 18.659], [9.866, 10.745, 24.035], [3.92, 2.04, 18.866], [2.816, 3.672, 18.96], [3.067, 0.678, 19.989], [2.867, 6.969, 22.647], [6.368, 10.748, 24.034], [9.868, 9.498, 22.448], [2.094, 1.466, 17.528], [2.911, 7.54, 16.678], [7.984, 8.26, 20.844], [1.115, 2.836, 22.938], [8.118, 2.838, 22.936], [2.865, 10.745, 24.033], [8.121, 4.203, 24.413], [1.276, 5.536, 20.51], [8.24, 2.8, 20.824], [2.864, 5.497, 24.038], [6.369, 1.719, 22.644], [9.55, 1.47, 18.289], [4.617, 6.645, 24.464], [8.119, 9.452, 24.405], [6.682, 0.363, 20.512], [2.865, 9.497, 22.447], [0.932, 6.9, 16.738], [3.414, 1.416, 15.128], [5.584, 0.25, 14.487], [2.068, 0.74, 15.947], [4.745, 4.888, 15.105], [4.555, 7.907, 20.924], [10.387, 4.651, 13.207], [4.529, 8.66, 13.361], [0.464, 0.804, 14.958], [5.512, 9.373, 17.808], [7.677, 1.692, 16.656], [7.741, 6.927, 15.128], [9.887, 1.684, 20.022], [6.837, 3.837, 15.864], [5.346, 1.696, 12.018], [4.718, 3.07, 17.088], [6.054, 1.931, 19.516], [5.797, 2.84, 13.883], [0.524, 2.962, 20.656], [8.668, 8.335, 16.35], [9.737, 3.49, 15.887], [8.474, 3.582, 17.104], [4.708, 8.647, 16.065], [7.298, 9.181, 11.792], [5.34, 4.861, 17.078], [9.771, 6.922, 19.302], [9.808, 7.276, 17.467], [3.131, 6.944, 14.855], [7.278, 10.114, 18.674]]}, "run_times": ["melt and quench of 2 cells with the learned potential PET-MAD, 64 runs (172 atoms): 2,129 to 6,232 s each on 4 vCPUs (AMD EPYC, Intel Xeon).", "r²SCAN relaxation, 128 runs (172 atoms): 163 to 1,168 s each on 16 vCPUs (AMD EPYC, Intel Xeon).", "HSE06 single point, 4 runs (172 atoms): 788 to 1,011 s each on 16 vCPUs (AMD EPYC)."]}